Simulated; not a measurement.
{"formula": "SnP3", "space_group": "R-3m", "property": "surface energy and work function", "of": {"face": "(0 1 -1 2)", "termination": "half a plane of Sn, with P at 0.44 Å beneath it as cut"}, "method": {"name": "r²SCAN on a slab", "program": "dft", "known_error": "In our r²SCAN tests, work functions were 0.2 eV too low on average and up to 0.7 (37 faces of 16 crystals), and five elements' mean surface energies within 21% of measurement; compounds' are untested."}, "notes": ["The surface stress is rough: in our test on one face of a metal, it went from 0.8 to 1.9 N/m with the mesh and the thickness.", "The cut leaves half of one plane on each side, and a face that ends in a whole plane can have very different values.", "The cut breaks 9.7 Sn–P (2.68 Å) bonds per nm², for the two new faces together.", "The slab is bare and stoichiometric. A learned potential (PET-OMat) chose its cut and starting positions, from which r²SCAN relaxed it. A reconstruction may have been missed, and no other thickness was tried.", "The values leave out spin–orbit coupling."], "structure": {"cell": {"a": 7.401, "c": 10.769}, "sites": [["Sn", "6c", 0, 0, 0.2456], ["P", "18h", 0.1532, 0.8468, 0.5481]], "relaxed_in": "r²SCAN", "starting_structure": "a measured one from the Crystallography Open Database", "slab": {"atoms": 24, "thickness_A": 12.4, "surface_cell": {"a": 5.58, "b": 7.4, "gamma": 90.0}}}, "values": {"surface_energy_J_per_m2": 0.56, "work_function_eV": 4.25, "tensile_surface_stress_averaged_over_directions_N_per_m": -0.5, "outer_atoms_move_out_from_slab_middle_A": {"Sn": -0.26}}, "ground_state": {"method": "r²SCAN", "program": "dft", "energy_above_hull_meV_per_atom": 12, "magnetic_order": "none"}, "run_times": {"this_property": ["The learned potential PET-OMat, first guess at the structure, which DFT may not use (8 atoms): 9 s on 4 vCPUs (AMD EPYC).", "The learned potential PET-OMat, screening and relaxations of candidate slabs, 3 runs (at most 112 atoms): from 39 s (1 face) to 4.0 min (13 faces) on 16 vCPUs (AMD EPYC), summing to 5.7 min.", "r²SCAN relaxation in a fixed cell, 3 runs (24 atoms, cell with vacuum): from 13 s (25 k-points, 5 steps) to 33 s (49 k-points, 7 steps) on 16 vCPUs (AMD EPYC), summing to 65 s.", "r²SCAN single point, 6 runs: from 11 s (8 atoms, 1,200 k-points) to 28 s (24 atoms, 100 k-points, cell with vacuum) on 16 vCPUs (AMD EPYC), summing to 1.7 min.", "Together these used 2.3 vCPU-hours.", "These runs were for 3 cuts of its faces together."]}}